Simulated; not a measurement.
{"material": "amorphous SiO₂/largely crystalline HfO₂ with an oxide layer of 50% Gd and 50% La, at 10.9×10¹⁴ cations/cm²", "family": "thinner and thicker dipole layers between amorphous silica and largely crystalline hafnia", "design": {"dopant": "Gd", "codopant": "La", "share": 50, "cations": 12}, "added_cations_1e14_per_cm2": {"Gd": 5.44, "La": 5.44}, "method": "Learned potentials made this structure. NEP89 quenched the two films, and PET-MAD relaxed them, and then, with every mass set to 25 u, melted the middle of the stack at 5000 K, held it at 3200 K for 4.5 ps, cooled it to 1400 K in 9 ps and then to 100 K, and relaxed it. r²SCAN in VASP at 420 eV (PAW, Γ point, dipole correction) then relaxed it for up to 12 steps, towards 0.12 eV/Å. Atoms tagged 0 stayed where the potentials put them, and those tagged 2 moved as one body. A threshold shift is the vacuum step of a blank, which is the same stack with a layer of HfO₂, less this stack's. The learned potential is poor for open 4f shells, so it melted Y in place of Gd, and only the DFT relaxation tells the two apart. There Gd is trivalent, with its 4f electrons held in the core, so their levels are left out of the gap. Our DFT code has no PAW file of Eu, Gd or Yb with 4f in the core, so VASP calculated these cells. The undoped ones are our DFT code's. The blank's layer has as many cations as this one. What HSE06 adds to the blank is taken from a blank with eight. No cell was tested for whether bonds still join the silica to the hafnia.", "check_against_measurements": "At this dose the method failed its check. With La, Al and Y, mean shifts from the blank were 0.37 V off, where predicting no shift gives 0.29, though the three came out in the measured order. From the stack with no layer, which wasn't the check's zero, they were 0.20 V off. The measured values were interpolated or scaled from other doses, and the other elements and quantities are unchecked at this one. Measured with Gd alone, in other stacks: about −0.35 V from a cap of unknown dose, though +0.11 V without the gate's silicon overlayer (Caraveo-Frescas et al., Applied Physics Letters, 2012). Measured with La alone, in other stacks: −55 mV for each 10¹⁴/cm² (Suarez-Segovia et al., IEEE Electron Device Letters), and −0.35 V from a cap of unknown dose (Sato et al., VLSI Symposium 2008).", "limits": "There is no silicon channel, gate metal or fixed charge, and the layer was put at the interface by hand. The potentials have no explicit long-range electrostatics. PET-MAD's energies favour large dipoles more than r²SCAN's do, so it probably exaggerates differences between layers. The slab's free faces can set its gap. The melt's height is fixed by an assumed volume for each oxide, which the added thickness mostly repeats.", "note": "This is one small glass. Its step scatters from glass to glass by 0.6 to 1.2 V, depending on the layer, so only the mean of many is a prediction. A state's shares are of its weight inside VASP's PAW spheres, and another division would give other shares.", "zero_of_the_shifts": "The blank only adds HfO₂ to HfO₂, which should shift nothing, yet its vacuum step lies 0.41 ± 0.05 V from that of the stack with no layer, for an unknown cause. So the zero of these shifts is unsure by about that much, and those from the blank were mostly more negative than the measured ones.", "threshold_shift_of_all_cells_V": {"mean": -0.717, "standard_error": 0.077, "cells": 127, "mean_from_the_stack_with_no_layer": -0.307}, "r2SCAN": {"vacuum_step_hafnia_less_silica_eV": -0.601, "slab_gap_eV": 4.259, "highest_filled_state_shares": {"O": 0.92, "Si": 0.01, "Hf": 0.01, "Gd": 0.03, "La": 0.03}, "lowest_empty_state_shares": {"O": 0.17, "Si": 0.0, "Hf": 0.67, "Gd": 0.01, "La": 0.15}, "threshold_shift_V": -0.924, "largest_force_left_eV_per_angstrom": 0.151, "dopants": {"Gd": {"effective_coordination_number": 5.95, "oxygen_bond_angstrom": 2.313, "share_of_its_oxygens_on_Si": 0.39, "share_of_its_oxygens_on_Hf": 0.55}, "La": {"effective_coordination_number": 5.49, "oxygen_bond_angstrom": 2.414, "share_of_its_oxygens_on_Si": 0.33, "share_of_its_oxygens_on_Hf": 0.6}}, "Si_O_Si_bridges": 40, "oxygens_on_one_Si": 16, "O_O_bonds": 0}, "structure_from_the_learned_potentials": {"cell_angstrom": [10.5, 10.5, 31.0], "elements": "O O Si Si O O O O O Si O O O Si Si Si O O Si O Si O O Si O Si O Si O O O O O O O Si Si O Si O Si Si Si O O O Si Si O Si O O O O Si O O Si O O O O O O Si O O O O O Si O Hf O O O O Hf Hf Hf O O O O O Hf O Hf O Hf O O O O Hf Hf O O Hf O O O Hf Hf Hf O O O O Hf O O Hf O O Hf Hf O O O O O O O O Hf O Hf O O O O Hf O O O Hf Hf O Hf O O Hf O O Gd O O O Gd O O Gd La O La O La Gd O O O O O O O O Gd Gd La O La O La", "tags": "010111000101001111101011001110110110000000100001010000011011101101010011221212221111212121112222121211121222112221121122122111121112122122211212111111111111111111111111111111", "positions_angstrom": [[4.548, 9.423, 6.419], [9.933, 3.553, 9.391], [1.286, 8.733, 9.028], [0.731, 2.701, 9.841], [5.251, 2.07, 13.168], [4.294, 10.195, 10.056], [8.358, 1.677, 8.59], [8.595, 7.397, 7.883], [8.01, 4.345, 7.695], [4.888, 6.295, 10.347], [7.079, 8.586, 5.93], [0.483, 1.701, 11.076], [4.397, 6.359, 8.806], [4.321, 5.8, 7.31], [4.984, 9.303, 11.263], [4.954, 1.683, 18.191], [6.635, 9.549, 11.292], [7.57, 3.65, 10.927], [7.808, 5.21, 11.086], [0.946, 1.65, 8.572], [9.358, 7.196, 9.288], [2.76, 8.645, 8.341], [5.979, 1.49, 9.846], [3.669, 2.194, 12.777], [8.089, 6.135, 5.704], [7.242, 4.876, 6.35], [4.572, 7.751, 11.0], [4.322, 1.326, 9.809], [2.92, 3.639, 12.813], [6.336, 0.711, 5.448], [3.963, 5.203, 11.076], [1.795, 3.827, 10.34], [6.229, 2.314, 7.487], [8.637, 8.355, 12.76], [2.997, 1.234, 13.875], [0.662, 1.818, 6.961], [0.393, 9.435, 6.354], [3.767, 2.085, 8.421], [6.037, 2.273, 5.889], [2.039, 2.406, 6.385], [8.977, 3.139, 8.158], [6.831, 1.205, 8.488], [0.253, 0.136, 11.432], [0.237, 0.528, 6.055], [6.647, 10.227, 7.866], [4.456, 2.57, 5.748], [3.451, 2.866, 7.004], [8.216, 9.148, 11.435], [1.895, 8.942, 5.912], [2.519, 4.63, 11.584], [9.952, 2.892, 6.876], [6.951, 3.549, 5.378], [3.434, 4.455, 7.286], [9.718, 8.455, 5.76], [8.378, 7.651, 6.296], [3.625, 1.904, 11.129], [8.308, 5.525, 12.608], [3.227, 8.516, 6.767], [9.056, 0.068, 11.34], [1.674, 5.849, 12.215], [0.574, 10.365, 12.937], [3.613, 6.975, 6.439], [6.454, 6.025, 10.603], [1.143, 2.1, 19.904], [6.135, 9.835, 6.369], [9.013, 5.888, 10.162], [0.512, 7.299, 9.205], [8.757, 8.422, 10.128], [0.296, 9.447, 7.967], [5.799, 5.492, 6.744], [5.64, 6.902, 15.844], [1.078, 9.594, 10.419], [1.398, 0.186, 24.092], [5.232, 8.94, 23.613], [8.32, 4.301, 16.587], [0.029, 0.19, 25.565], [0.724, 8.851, 19.848], [9.235, 1.935, 25.193], [1.397, 7.186, 24.091], [9.235, 8.934, 25.195], [1.144, 3.769, 21.948], [9.131, 0.345, 21.254], [3.438, 8.83, 21.194], [9.82, 9.958, 16.04], [5.278, 7.189, 25.571], [7.509, 0.044, 19.919], [8.089, 0.185, 25.621], [5.361, 5.226, 21.363], [2.51, 1.936, 23.809], [7.929, 3.647, 19.08], [1.022, 5.761, 19.87], [9.077, 7.062, 21.486], [0.03, 7.188, 25.566], [8.089, 3.686, 25.62], [3.982, 8.934, 25.196], [6.646, 7.186, 24.098], [0.412, 1.958, 15.835], [10.482, 5.442, 23.608], [10.404, 1.997, 21.492], [7.758, 1.936, 23.809], [6.328, 0.09, 21.923], [5.107, 0.921, 19.712], [10.179, 5.411, 21.355], [1.397, 3.686, 24.092], [5.322, 8.826, 21.506], [8.089, 7.185, 25.622], [5.278, 0.188, 25.57], [7.758, 5.437, 23.808], [9.532, 2.646, 18.208], [5.676, 2.063, 21.456], [7.76, 8.935, 23.809], [5.278, 3.688, 25.572], [3.982, 5.435, 25.198], [9.236, 3.633, 20.944], [6.177, 7.086, 21.891], [3.982, 1.934, 25.198], [9.936, 9.479, 18.089], [6.224, 7.151, 17.341], [10.483, 8.94, 23.609], [5.232, 5.44, 23.614], [6.511, 5.123, 19.762], [0.029, 3.687, 25.564], [2.837, 3.687, 25.62], [9.006, 5.406, 19.113], [7.329, 2.062, 20.275], [8.054, 4.86, 14.674], [8.281, 0.191, 18.093], [6.647, 0.185, 24.098], [4.253, 3.372, 21.045], [2.908, 8.326, 18.637], [6.57, 3.732, 22.078], [2.837, 0.185, 25.62], [2.273, 7.35, 20.259], [10.482, 1.941, 23.607], [2.511, 8.936, 23.805], [1.146, 0.24, 21.941], [9.234, 5.436, 25.194], [6.646, 3.686, 24.098], [5.231, 1.941, 23.614], [0.943, 2.252, 17.696], [6.164, 8.925, 19.695], [2.836, 7.186, 25.619], [10.066, 8.861, 21.485], [2.51, 5.436, 23.807], [4.453, 9.566, 12.745], [7.588, 7.091, 19.155], [3.388, 2.193, 18.348], [5.819, 8.455, 15.224], [9.25, 7.708, 17.467], [1.298, 0.013, 14.922], [4.033, 6.774, 15.91], [1.561, 4.129, 17.822], [4.981, 0.195, 14.627], [3.191, 7.622, 13.844], [5.002, 0.484, 17.054], [8.478, 1.736, 16.106], [1.13, 7.304, 21.989], [7.412, 1.862, 12.281], [2.456, 3.981, 19.909], [1.132, 0.18, 17.928], [6.373, 5.889, 14.851], [8.747, 8.908, 19.807], [1.104, 7.988, 14.15], [9.589, 6.103, 14.889], [8.201, 2.989, 14.075], [7.272, 0.284, 14.546], [6.233, 2.682, 17.974], [4.341, 8.803, 17.233], [10.309, 6.764, 12.932], [2.477, 0.144, 19.885], [3.218, 9.461, 15.431], [10.338, 5.574, 17.253], [3.676, 5.92, 20.499], [8.227, 8.674, 15.111]]}, "structure_after_r2SCAN": {"cell_angstrom": [10.5, 10.5, 31.0], "elements": "O O Si Si O O O O O Si O O O Si Si Si O O Si O Si O O Si O Si O Si O O O O O O O Si Si O Si O Si Si Si O O O Si Si O Si O O O O Si O O Si O O O O O O Si O O O O O Si O Hf O O O O Hf Hf Hf O O O O O Hf O Hf O Hf O O O O Hf Hf O O Hf O O O Hf Hf Hf O O O O Hf O O Hf O O Hf Hf O O O O O O O O Hf O Hf O O O O Hf O O O Hf Hf O Hf O O Hf O O Gd O O O Gd O O Gd La O La O La Gd O O O O O O O O Gd Gd La O La O La", "tags": "010111000101001111101011001110110110000000100001010000011011101101010011221212221111212121112222121211121222112221121122122111121112122122211212111111111111111111111111111111", "positions_angstrom": [[4.548, 9.423, 6.419], [9.936, 3.545, 9.388], [1.286, 8.733, 9.028], [0.75, 2.718, 9.83], [5.188, 2.163, 13.084], [4.288, 10.187, 9.968], [8.358, 1.677, 8.59], [8.595, 7.397, 7.883], [8.01, 4.345, 7.695], [4.906, 6.291, 10.332], [7.079, 8.586, 5.93], [0.528, 1.721, 11.074], [4.397, 6.359, 8.806], [4.321, 5.8, 7.31], [4.967, 9.308, 11.185], [4.921, 1.823, 17.942], [6.613, 9.561, 11.193], [7.571, 3.659, 10.854], [7.817, 5.214, 11.027], [0.946, 1.65, 8.572], [9.368, 7.183, 9.274], [2.76, 8.645, 8.341], [5.965, 1.502, 9.839], [3.599, 2.241, 12.71], [8.089, 6.135, 5.704], [7.242, 4.876, 6.35], [4.574, 7.746, 10.971], [4.307, 1.32, 9.787], [2.832, 3.674, 12.749], [6.336, 0.711, 5.448], [4.011, 5.176, 11.057], [1.809, 3.868, 10.271], [6.229, 2.314, 7.487], [8.593, 8.426, 12.716], [2.935, 1.262, 13.79], [0.662, 1.818, 6.961], [0.393, 9.435, 6.354], [3.767, 2.085, 8.421], [6.037, 2.273, 5.889], [2.039, 2.406, 6.385], [8.977, 3.139, 8.158], [6.831, 1.205, 8.488], [0.23, 0.158, 11.384], [0.237, 0.528, 6.055], [6.647, 10.227, 7.866], [4.456, 2.57, 5.748], [3.451, 2.866, 7.004], [8.192, 9.193, 11.374], [1.895, 8.942, 5.912], [2.519, 4.684, 11.513], [9.952, 2.892, 6.876], [6.951, 3.549, 5.378], [3.434, 4.455, 7.286], [9.718, 8.455, 5.76], [8.378, 7.651, 6.296], [3.566, 1.888, 11.08], [8.307, 5.572, 12.535], [3.227, 8.516, 6.767], [9.036, 0.109, 11.226], [1.708, 5.952, 12.085], [0.498, 10.308, 12.88], [3.613, 6.975, 6.439], [6.477, 6.047, 10.547], [1.133, 2.224, 19.615], [6.135, 9.835, 6.369], [9.028, 5.857, 10.099], [0.512, 7.299, 9.205], [8.778, 8.396, 10.131], [0.296, 9.447, 7.967], [5.799, 5.492, 6.744], [5.627, 6.891, 15.695], [1.08, 9.612, 10.397], [1.339, 0.325, 23.791], [5.174, 9.079, 23.312], [8.266, 4.427, 16.497], [-0.03, 0.329, 25.264], [0.69, 8.989, 19.582], [9.176, 2.075, 24.892], [1.338, 7.325, 23.79], [9.176, 9.073, 24.894], [1.116, 3.922, 21.643], [9.12, 0.52, 20.979], [3.406, 8.979, 20.935], [9.745, 10.032, 15.879], [5.219, 7.328, 25.27], [7.471, 0.2, 19.682], [8.03, 0.325, 25.32], [5.338, 5.355, 21.087], [2.451, 2.075, 23.508], [7.898, 3.765, 18.789], [1.028, 5.912, 19.558], [9.076, 7.179, 21.179], [-0.029, 7.328, 25.265], [8.03, 3.826, 25.318], [3.923, 9.074, 24.895], [6.587, 7.325, 23.796], [0.332, 2.044, 15.604], [10.423, 5.581, 23.307], [10.389, 2.134, 21.204], [7.699, 2.075, 23.508], [6.294, 0.221, 21.632], [5.03, 1.091, 19.478], [10.154, 5.509, 21.018], [1.338, 3.825, 23.791], [5.283, 8.965, 21.218], [8.03, 7.324, 25.321], [5.219, 0.327, 25.269], [7.699, 5.576, 23.507], [9.517, 2.727, 17.999], [5.644, 2.213, 21.178], [7.701, 9.074, 23.508], [5.219, 3.827, 25.27], [3.923, 5.575, 24.896], [9.203, 3.719, 20.718], [6.162, 7.232, 21.57], [3.924, 2.074, 24.897], [9.903, 9.606, 17.899], [6.339, 7.24, 17.118], [10.424, 9.08, 23.308], [5.173, 5.58, 23.313], [6.496, 5.221, 19.504], [-0.03, 3.826, 25.263], [2.778, 3.826, 25.318], [9.035, 5.486, 18.98], [7.279, 2.199, 19.983], [8.032, 4.931, 14.564], [8.221, 0.282, 17.86], [6.588, 0.324, 23.797], [4.252, 3.541, 20.767], [2.872, 8.456, 18.399], [6.536, 3.869, 21.799], [2.778, 0.325, 25.319], [2.257, 7.49, 20.006], [10.423, 2.08, 23.306], [2.452, 9.076, 23.504], [1.121, 0.365, 21.662], [9.175, 5.575, 24.893], [6.587, 3.826, 23.796], [5.172, 2.08, 23.312], [0.913, 2.36, 17.434], [6.079, 9.093, 19.386], [2.778, 7.325, 25.318], [10.053, 9.002, 21.226], [2.451, 5.576, 23.506], [4.393, 9.618, 12.635], [7.612, 7.204, 19.037], [3.349, 2.318, 18.033], [5.752, 8.414, 14.979], [9.249, 7.828, 17.342], [1.294, 0.007, 14.872], [4.038, 6.758, 15.88], [1.523, 4.23, 17.492], [4.955, 0.266, 14.507], [3.248, 7.668, 13.812], [5.036, 0.588, 16.86], [8.458, 1.779, 15.915], [1.096, 7.45, 21.703], [7.351, 1.878, 12.23], [2.474, 4.118, 19.582], [1.101, 0.287, 17.624], [6.299, 5.832, 14.706], [8.702, 9.083, 19.628], [1.139, 8.022, 14.12], [9.519, 6.236, 14.788], [8.162, 3.081, 13.955], [7.255, 0.34, 14.357], [6.193, 2.821, 17.71], [4.497, 8.87, 17.168], [10.33, 6.872, 12.832], [2.454, 0.269, 19.594], [3.262, 9.487, 15.363], [10.343, 5.713, 17.069], [3.68, 6.098, 20.221], [8.161, 8.697, 15.035]]}, "run_times": ["melt and quench of 2 cells with the learned potential PET-MAD, 64 runs (174 atoms): 2,532 to 4,941 s each on 4 vCPUs (AMD EPYC, Intel Xeon).", "r²SCAN relaxation in VASP, 127 runs (174 atoms): 2,236 to 8,205 s each on 16 vCPUs (AMD EPYC, Intel Xeon).", "HSE06 single point in VASP, 4 runs (174 atoms): 1,864 to 2,504 s each on 16 vCPUs (AMD EPYC, Intel Xeon)."]}